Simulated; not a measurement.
{"formula": "GeP", "space_group": "I4mm", "property": "optical response and colour of a metal", "method": {"name": "r²SCAN", "program": "dft", "known_error": "In our tests on 21 metals, its reflectance near 633 nm missed the measured one by 4 percentage points in the median, but by 19 to 28 in copper, TiN and AuAl₂, and in an earlier test by 38 in VN."}, "notes": ["The spectrum is that of independent particles, without local fields or spin–orbit coupling. The free electrons' damping isn't calculated, but taken as 0.1 eV. The transitions between bands are smeared by 0.1 eV, and their lifetimes, which would smooth peaks and dips, are left out.", "The lowest plasmon is taken as the first energy at which ε₁ rises through zero with an ε₂ under 2, or under 5 if that zero is sharp. The strongest peak of energy loss can lie far higher. Over 8 eV ε₁ often grazes zero, so the plasmon can be many eV wide, and another zero could have counted. Its energy hasn't been tested against measurement.", "The remaining notes are on the crystal's structure and ground state.", "A real form can lie above another if it is made at high pressure or temperature. DFT can also misrank two forms, as r²SCAN puts rutile above anatase, and hcp Co above bcc."], "structure": {"cell": {"a": 3.538, "c": 5.714}, "sites": [["Ge", "2a", 0, 0, 0], ["P", "2a", 0, 0, 0.4169]], "relaxed_in": "r²SCAN", "starting_structure": "a calculated one from the Materials Project"}, "values": {"unscreened_plasma_energy_of_free_electrons_eV": 8.24, "least_unscreened_plasma_energy_over_polarisations_eV": 3.12, "polarisation_of_plasmon_and_onset": "across c", "lowest_plasmon_eV": 18.74, "interband_onset_eV": 1.3, "reflectance_percent": {"450 nm": 58, "550 nm": 48, "633 nm": 51, "650 nm": 52}, "permittivity_at_633_nm": {"ε1": 2.8, "ε2": 13}, "dip_in_reflectance": {"wavelength_nm": 520, "reflectance_percent": 46}, "interband_ε2": {"0.5 eV": 0.0, "0.75 eV": 0.0, "1 eV": 0.0, "1.25 eV": 0.33, "1.5 eV": 8.2, "2 eV": 12, "3 eV": 21, "5 eV": 13}, "colour_CIELAB": {"L*": 75, "a*": 6, "b*": -8, "C*": 10}, "sunlight_absorbed_by_an_opaque_piece_percent": 38, "daylight_through_a_10_nm_film_percent": 25, "width_of_hyperbolic_range_eV": 0.7, "absorption_of_a_small_sphere_in_water_um2_per_um3": {"400 to 700 nm": 8.6, "700 to 1350 nm": 3.0}, "mean_interband_ε2_from_800_to_2500_nm": 1.3}, "ground_state": {"method": "r²SCAN", "program": "dft", "energy_above_hull_meV_per_atom": 102, "magnetic_order": "none"}, "notes_on_the_results": {"notes": ["A reflectance is a flat surface's at normal incidence, and the colour is that of its mirror reflection in daylight. They and ε are means over polarisations. The film is free-standing, and the sunlight is AM1.5G. The sphere is far smaller than the wavelength, and a value for a range is a mean over photon energy. The dip is the lowest clear local minimum from 390 to 750 nm, and its place is only rough.", "The crystal is so anisotropic that the film is calculated from the whole tensor of ε, and not from its mean. The film's value is the daylight that passes through flat grains which are much wider than the wavelength, averaged over all their orientations, for unpolarised light that falls face on. A single crystal 10 nm thick would pass 23 to 29%, depending on its orientation. A film whose grains are far smaller than its thickness would pass 26%, by Bruggeman's effective medium. We haven't tested either model of the grains against a measured film, and grains of a size between them can give a value outside both.", "The free electrons' plasma energy is 8.24 eV (9.8 across c and 3.1 along c). The plasmon is given for light polarised across c, where the crystal conducts best. That polarisation's ε₁ first rises through zero at 2.23 eV, but with an ε₂ of 17 that is too damped to count as a plasmon. The lowest zero that is sharp, or has little loss, is the plasmon at 18.74 eV. By axis, the lowest plasmons are: none under 8 eV (a zero at 2.23 eV is too damped) across c and 0.75 eV along c.", "Up to 8 eV, the mean ε₂ of the transitions between bands has a local peak of 28 at 2.8 eV. For light polarised across c, the ε₂ of the transitions between bands first reaches 1 at 1.30 eV. A clear window, in which it stays under 1 just above the plasmon, is looked for only where the plasmon lies under 5 eV.", "At 633 nm, by axis, ε is −4.8 + 16i across c and 18 + 6.1i along c. Depending on the polarisation, it reflects 57% across c and 40% along c, a contrast of 17 points.", "Between 0.5 and 5 eV, a small sphere of it in water absorbs with its most prominent peak at 0.69 eV, where its cross-section for each volume is 8.5 μm² per μm³ and ε is −3.4 + 2.9i for the polarisation that absorbs most. By 5 eV that cross-section has risen further, to 40. The sphere's plasmon needs ε₁ near −3.5 and a small ε₂.", "From 0.80 eV to 1.50 eV the crystal is hyperbolic: ε₁ is negative for one polarisation and positive for another, and in both larger in size than ε₂. The loss matters least at 1.09 eV, where ε is −59 + 7.4i across c and 10 + 0.76i along c. Its lower end is set by the positive ε₁, and just beyond it ε is 1.5 + 1.9i along c. Its upper end is set by the negative ε₁, and just beyond it ε is −13 + 14i across c.", "The remaining notes are on the crystal's structure and ground state.", "The crystal lies 102 meV per atom above another structure of this formula, a measured one (COD 1562070) in space group C2/m, whose strongest bonds, judged by their lengths, form layers."]}, "run_times": {"this_property": ["r²SCAN single point with independent-particle optics (2 atoms, 12×12×12 k-mesh, 12 empty bands): 2.2 min on 4 vCPUs (AMD EPYC)."]}}